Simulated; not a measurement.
{"formula": "Cu5Au2Ga", "space_group": "I4/mmm", "property": "relaxed structure and formation energy", "method": {"name": "r²SCAN", "program": "dft", "known_error": "On alloys and other crystals with few anions or none in our tests, it missed measured formation enthalpies by 0.05 eV per atom and volumes by 1.5% on average. Its competing phases and elements may have used any of our builds. Put on one zero, their energies agreed within 0.13 meV per atom in nine of ten, but about one magnetic run in fifty ended in another state."}, "notes": ["The values with spin–orbit coupling rest on a further run, with no atom moved. All the others leave it out.", "The hull is built from a list of measured and predicted phases of these elements, in the same method. Most of those were relaxed by a learned potential and then loosely by DFT, which in a few left the potential's cell as it was.", "In our tests the cohesive energies of 22 transition metals missed by 0.4 eV per atom on average, and a compound carries its elements' errors in proportion.", "The states at the Fermi level are averaged over about 0.1 eV.", "A label such as Cu1 counts that element's sites, in the structure's order.", "The formation energy is relative to fcc Cu, fcc Au and α-Ga.", "Our list of phases has no other structure of this formula, so none was compared."], "caution": "Some of these results are doubtful; see the notes after them.", "values": {"formation_energy_eV_per_atom": -0.059, "energy_above_hull_meV_per_atom": 23, "cohesive_energy_eV_per_atom": 3.7, "band_gap_eV": 0.0, "states_at_fermi_level_per_eV_per_atom": 0.28, "unenhanced_sommerfeld_coefficient_mJ_per_K2_per_mol_of_atoms": 0.67, "density_g_per_cm3": 12.15, "volume_Å3_per_atom": 13.35, "magnetic_order": "none", "formation_energy_with_spin_orbit_eV_per_atom": -0.064, "band_gap_with_spin_orbit_eV": 0.0, "states_at_fermi_level_with_spin_orbit_per_eV_per_atom": 0.29, "dimensions_of_bonding": 3, "is_polar": false, "nearest_neighbours_Å": {"Cu–Cu": 2.5, "Cu–Ga": 2.5, "Cu–Au": 2.66}, "neighbours": {"Cu1": "8 Cu at 2.50 Å and 2 Au at 2.94 Å", "Cu2": "7 Cu (2 at 2.50, 1 at 2.66 and 4 at 3.00 Å), 2 Ga at 2.50 Å and 4 Au (2 at 2.66 and 2 at 2.70 Å)", "Au": "9 Cu (4 at 2.66, 4 at 2.70 and 1 at 2.94 Å), 1 Ga at 2.99 Å and 4 Au at 3.00 Å", "Ga": "8 Cu at 2.50 Å and 2 Au at 2.99 Å"}, "lowest_mixture_of_other_formulas": [{"formula": "Cu3Au", "space_group": "Pm-3m", "share_of_atoms": 0.667, "formation_energy_eV_per_atom": -0.041, "structure_is_from": "the Materials Project"}, {"formula": "AuGa", "space_group": "Pnma", "share_of_atoms": 0.167, "formation_energy_eV_per_atom": -0.219, "structure_is_from": "the Materials Project"}, {"formula": "Cu3Ga", "space_group": "P6_3/mmc", "share_of_atoms": 0.167, "formation_energy_eV_per_atom": -0.105, "structure_is_from": "the Materials Project"}], "energy_above_that_mixture_meV_per_atom": 23}, "structure": {"cell": {"a": 4.241, "c": 11.877}, "sites": [["Cu", "2a", 0, 0, 0], ["Cu", "8g", 0, 0.5, 0.1121], ["Au", "4e", 0, 0, 0.2479], ["Ga", "2b", 0, 0, 0.5]], "relaxed_in": "r²SCAN", "before_relaxation": {"source": "a calculated one from the Alexandria database", "space_group": "I4/mmm", "cell": {"a": 4.327, "c": 11.884}, "sites": [["Cu", "2a", 0, 0, 0], ["Cu", "8g", 0, 0.5, 0.1122], ["Au", "4e", 0, 0, 0.2481], ["Ga", "2b", 0, 0, 0.5]]}}, "notes_on_the_results": {"notes": ["DFT reaches this structure both by itself and after a learned potential has taken the relaxation's first steps. No distortion of lower symmetry was looked for, except any that an order of spins or orbitals brings, so the crystal may be unstable against one.", "In a separate calculation of its elastic constants at 0 K, a strain lowered the structure's energy, so it came out mechanically unstable. These values are for it undistorted.", "No lower state came from starting with parallel spins."]}, "run_times": {"relaxation_and_ground_state": ["The learned potential PET-MAD, first guess at the structure, which DFT may not use (8 atoms): 13 s on 4 vCPUs (AMD EPYC).", "r²SCAN single point, 6 runs (8 atoms): from 6 s (288 k-points, light settings) to 14 s (864 k-points) on 4 vCPUs (AMD EPYC), summing to 59 s.", "r²SCAN relaxation, 3 runs (8 atoms): from 9 s (147 k-points, 4 steps) to 22 s (400 k-points, 9 steps) on 4 vCPUs (AMD EPYC), summing to 43 s.", "r²SCAN single point with band energies (8 atoms, 400 k-points, bands at 184 k-points): 19 s on 4 vCPUs (AMD EPYC).", "r²SCAN single point with density of states (8 atoms, 243 k-points, 1,944-point k-mesh for the density of states): 16 s on 4 vCPUs (AMD EPYC).", "r²SCAN+SOC single point with density of states (8 atoms, 243 k-points, 1,944-point k-mesh for the density of states): 21 s on 16 vCPUs (AMD EPYC).", "Together these used 16 vCPU-minutes."]}}